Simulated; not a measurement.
{"formula": "SrMnS2", "space_group": "P2_1/c", "property": "band gap", "method": {"name": "HSE06, without phonons or spin–orbit coupling", "program": "dft", "known_error": "In our tests on eight chalcogenides of divalent manganese, HSE06 missed the measured gap by 0.3 eV on average, and was about 1 eV too narrow in the one oxide."}, "notes": ["Whether the gap is direct is judged in the zone of the magnetic cell, which is twice as large as the crystal's primitive cell and folds its bands.", "Excitations within a partly filled d shell can absorb light far below this gap.", "The remaining notes are on the crystal's structure and ground state.", "A non-collinear magnetic order, of which none was calculated, may be lower.", "r²SCAN can choose the wrong magnetic order, or give one to a crystal that really has none."], "structure": {"cell": {"a": 7.011, "b": 7, "c": 7.938, "beta": 106.7}, "sites": [["Sr", "4e", 0.2337, 0.2258, 0.0584], ["Mn", "4e", 0.2382, 0.748, 0.3108], ["S", "4e", 0.0031, 0.0007, 0.2627], ["S", "4e", 0.4294, 0.7214, 0.6096]], "relaxed_in": "r²SCAN", "starting_structure": "a calculated one from the Alexandria database"}, "values": {"band_gap_eV": 3.23, "gap_type": "direct", "least_direct_gap_eV": 3.23}, "ground_state": {"method": "r²SCAN", "program": "dft", "energy_above_hull_meV_per_atom": 31, "band_gap_eV": 2.34, "magnetic_order": "antiferromagnetic"}, "run_times": {"this_property": ["HSE06 single point with band energies (32 atoms, 12 k-points, bands at 6 k-points, spin-polarised): 49 s on 32 vCPUs (AMD EPYC)."]}}